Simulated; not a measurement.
{"formula": "Sn2AsS", "space_group": "R-3m", "property": "orbital make-up of the electronic states", "method": {"name": "r²SCAN, with Löwdin's projections of the states", "program": "our DFT code", "known_error": "In our tests on 61 crystals, our DFT code and VASP agreed within 0.05 eV on a centre and 1 point on a share nine times in ten, but another choice of orbitals often changes a share by 10 to 60% of itself, and typically moves a centre by 0.1 eV, or by 0.3 for an early metal's d and 0.7 for a metal's p."}, "notes": ["Our DFT code projects the states on free atoms' orbitals, made orthogonal by Löwdin's method, and our own script averages over energy, so counts and shares are approximate.", "A shell's centre is the mean energy of the middle 80% of its filled states, over all its element's atoms, and its marks are the means around their 10% and 90% points. Its count includes its share of the bonds, so a formally empty shell has one too.", "Energies are from the Fermi level, and states are counted down to −17 eV. A shell may have gaps between its marks, so its centre is a mean and needn't be a level. Weight in a distant band can pull a mark far out, and the centre too.", "Densities of states are of both spins, and are converged to about 5%, except beside narrow peaks and in dips. Those at the Fermi level are averaged over about 0.1 eV, so beside a steep edge they take in its tail.", "The rest of the states lies in shells that aren't named, such as most elements' outer s, or in no orbital, as between the atoms.", "These states are calculated without spin–orbit coupling, which would split Sn 5p."], "structure": {"cell": {"a": 4.082, "c": 19.857}, "sites": [["Sn", "6c", 0, 0, 0.2517], ["As", "3a", 0, 0, 0], ["S", "3b", 0, 0, 0.5]], "relaxed_in": "r²SCAN", "starting_structure": "a calculated one from the Alexandria database"}, "values": {"filled_shells": {"Sn 5s": {"electrons_per_atom": 1.7, "centre_eV": -6.2, "lower_mark_eV": -10.1, "upper_mark_eV": -0.9}, "Sn 5p": {"electrons_per_atom": 1.9, "centre_eV": null, "lower_mark_eV": null, "upper_mark_eV": -0.9}, "As 4s": {"electrons_per_atom": 1.6, "centre_eV": -10.82, "lower_mark_eV": -12.2, "upper_mark_eV": -5.5}, "As 4p": {"electrons_per_atom": 3.7, "centre_eV": -3.14, "lower_mark_eV": -7.4, "upper_mark_eV": -0.7}, "S 3p": {"electrons_per_atom": 4.5, "centre_eV": -3.59, "lower_mark_eV": -6.7, "upper_mark_eV": -1.2}}, "states_at_the_fermi_level_per_eV_per_atom": 0.49, "mean_states_per_eV_per_atom_in_ranges_from_the_fermi_level": {"−1.5 to 0 eV": 0.41, "−0.3 to 0 eV": 0.59, "0 to 0.3 eV": 0.38, "0 to 1.5 eV": 0.19}, "shares_at_the_fermi_level_percent": {"As 4p": 25, "Sn 5s": 25, "Sn 5p": 23, "S 3p": 22, "As 4s": 1, "the rest": 4}, "states_at_the_fermi_level_per_eV_per_atom_of_its_element": {"Sn 5s": 0.24, "Sn 5p": 0.23, "As 4s": 0.02, "As 4p": 0.5, "S 3p": 0.43}}, "ground_state": {"method": "r²SCAN", "program": "our DFT code", "energy_above_hull_meV_per_atom": 106, "magnetic_order": "none"}, "notes_on_the_results": {"notes": ["Part of Sn 5p lies far down, among the s bands, which pull its lower mark down to −12.3 eV, and can pull its centre too, which comes out at −4.45 eV, so neither is given as a value.", "Within 1.5 eV of the Fermi level the density of states, per eV and atom and averaged over about 0.1 eV, is highest (0.63) at −0.15 eV. It stays above half of that from −0.83 to +0.28 eV. Within 1.5 eV of the Fermi level it is lowest (0.012) at +1.05 eV."]}, "run_times": {"this_property": ["Our DFT code, r²SCAN single point with density of states (4 atoms, 10×10×10 k-mesh, 19×19×19 k-mesh for the density of states): 13 s on 16 vCPUs (Intel Xeon)."]}}